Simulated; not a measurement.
{"material": "RhTe₂ on InP(001)", "family": "metallic compounds on III–V and II–VI semiconductors", "design": {"semiconductor": "InP", "face": "(001)", "contact": "RhTe2"}, "name": "RhTe₂ on InP(001)", "semiconductor": "InP", "semiconductor_face": "(001)", "contact": "RhTe2", "contact_structure": "relaxed from COD 1538719", "contact_space_group": "P-3m1", "spin": "none, so any magnetic order is left out", "terminating_element": null, "segregated_element": null, "method": "Periodic cells of alternating semiconductor and contact, each with two interfaces and its own orientation of the contact, which takes the strain. The learned potential PET-MAD chose each cell's endings and arrangement. Our DFT code then relaxed all but the semiconductor's middle in r²SCAN (PAW, 480 eV). A barrier joins r²SCAN's Fermi level to the bulk's HSE06 band edges through the electrostatic potential in that middle, with spin–orbit coupling in the valence edge. It and the interface energy are means of the cell's two interfaces. The interface energy is against the bulk semiconductor and the strained contact, whose strain energy is the learned potential's, at the chemical potentials given, which are in the middle of any range that is left free, and against the pure element for any added atoms. That with no reservoir has each cell at the potentials that favour it least, of those that the two crystals allow. A relaxation has settled once its forces are under 0.12 eV/Å and the next step promises under 0.03 eV, or once they are under 0.35 eV/Å and two steps have gained under 0.03 eV.", "check_against_measurements": {"summary": "This method failed its comparison with measurements on such contacts. Against 47 published barriers of cleanly laid contacts on III–V crystals, nearly all pure metals and two on an antimony-covered face, it was 0.30 eV off (root mean square), and 0.19 eV too low on average. The difference between two contacts on one crystal was 0.22 eV off, which is worse than the 0.17 eV of predicting none, though the difference between two semiconductors under one metal did beat that. These compounds, the ordered alloys and interface energies are unchecked. So these values are this method's, and aren't known to be a real contact's.", "properties": {}}, "notes": ["every interface is clean and at 0 K; the search lets the outer 3 to 4 Å of each crystal mix, which for a reactive metal can take up most or all of the contact, as that may be only 11 Å thick", "the search is short and can miss the lowest arrangement, and the barriers have no image lowering or band bending", "the k-mesh is shifted to leave out the zone's centre, so states at a band's very edge aren't sampled; a negative barrier means that the Fermi level lies in the band, and its size is rough", "VASP supplied the band edges' small steps from the k-mesh to the true extrema, and the spin–orbit shift"], "electron_barrier_eV": 0.53, "hole_barrier_eV": 0.8, "hse06_band_gap_eV": 1.34, "interface_energy_J_per_m2": 0.65, "interface_energy_with_no_reservoir_J_per_m2": 1.03, "values_are": "means over the cells", "cells_without_a_result": 0, "barrier_standard_error_eV": 0.08, "barrier_standard_error_is": "from the 0.14 eV by which such a contact's cells usually scatter", "chemical_potentials_against_the_elements_eV": {"In": -0.38, "P": -0.38, "Rh": -0.65, "Te": -0.33}, "cells": [{"contact_face": "(10-10)", "contact_strains_percent": [6.9, -0.1], "area_angstrom2": 69.7, "formula": "In38P32Rh9Te22", "electron_barrier_eV": 0.54, "hole_barrier_eV": 0.79, "interface_energy_J_per_m2": 0.53, "k_mesh": [4, 2, 1], "largest_force_eV_per_angstrom": 0.099, "relaxation_settled": true, "thickest_mixed_layer_angstrom": 0.9, "contact_atoms": 31, "contact_atoms_over_3.6_angstrom_from_the_semiconductors": 18, "structure_from_the_learned_potential": {"lattice_angstrom": [[4.174, 4.174, 0.0], [-8.349, 8.349, 0.0], [2.266, -4.68, 38.319]], "species": ["Rh", "Rh", "Rh", "Te", "Te", "Te", "In", "Te", "Te", "In", "In", "In", "In", "P", "P", "P", "P", "In", "In", "In", "In", "P", "P", "P", "P", "In", "In", "In", "In", "P", "P", "P", "P", "In", "In", "In", "In", "P", "P", "P", "P", "In", "In", "In", "In", "P", "P", "P", "P", "In", "In", "In", "In", "P", "P", "P", "P", "In", "In", "In", "In", "P", "P", "P", "P", "In", "In", "In", "In", "P", "P", "P", "P", "In", "In", "In", "In", "Te", "Te", "In", "Te", "Te", "Te", "Rh", "Rh", "Rh", "Te", "Te", "Te", "Te", "Te", "Te", "Rh", "Rh", "Rh", "Te", "Te", "Te", "Te", "Te", "Te"], "cartesian_positions_angstrom": [[-1.303, 4.622, -14.404], [1.497, 1.914, -14.242], [-4.025, 7.498, -14.173], [-4.362, 9.975, -13.344], [1.064, 4.358, -13.344], [-1.575, 6.891, -13.123], [-2.989, 3.481, -12.739], [-4.79, 6.131, -11.948], [0.524, 1.077, -11.886], [-1.893, 1.999, -10.558], [-2.422, 6.353, -10.371], [-2.84, 10.542, -10.201], [-5.736, 10.302, -10.211], [-2.049, 4.172, -9.016], [2.103, 4.189, -8.94], [-2.143, 8.37, -8.861], [-6.243, 8.304, -8.672], [4.13, 4.251, -7.337], [-0.002, 4.214, -7.461], [0.028, 8.315, -7.481], [-4.146, 8.27, -7.265], [-0.012, 2.166, -5.901], [0.007, 6.268, -5.936], [-4.16, 6.159, -5.882], [-4.18, 10.45, -5.903], [-2.087, 10.436, -4.428], [-6.262, 10.436, -4.428], [2.087, 6.262, -4.428], [-2.087, 6.262, -4.428], [-6.262, 8.349, -2.952], [2.087, 4.174, -2.952], [-2.087, 4.174, -2.952], [-2.087, 8.349, -2.952], [0.0, 8.349, -1.476], [-4.174, 8.349, -1.476], [4.174, 4.174, -1.476], [0.0, 4.174, -1.476], [-4.174, 6.262, 0.0], [-4.174, 10.436, 0.0], [0.0, 2.087, 0.0], [0.0, 6.262, 0.0], [2.087, 6.262, 1.476], [-2.087, 6.262, 1.476], [-2.087, 10.436, 1.476], [2.087, 2.087, 1.476], [-2.087, 4.174, 2.952], [-2.087, 8.349, 2.952], [-6.262, 8.349, 2.952], [2.087, 4.174, 2.952], [4.174, 4.174, 4.428], [0.0, 4.174, 4.428], [0.0, 8.349, 4.428], [-4.174, 8.349, 4.428], [0.001, 2.088, 5.912], [-0.014, 6.262, 5.909], [-4.172, 6.258, 5.893], [-4.158, 10.437, 5.907], [-2.068, 10.406, 7.383], [2.099, 2.1, 7.378], [2.076, 6.269, 7.38], [-2.106, 6.275, 7.386], [-6.155, 8.33, 8.82], [2.075, 4.187, 8.857], [-2.17, 4.193, 8.855], [-2.092, 8.336, 8.906], [-8.262, 8.331, 10.21], [-0.078, 4.221, 10.289], [-0.034, 8.343, 10.426], [-4.151, 8.323, 10.435], [0.033, 2.073, 11.628], [-4.192, 10.499, 11.803], [-0.006, 6.24, 11.903], [-4.173, 6.224, 11.97], [1.981, 2.834, 13.136], [2.226, 5.735, 13.189], [-6.356, 6.597, 13.322], [-1.999, 6.061, 13.506], [-1.094, 3.664, 14.86], [-6.145, 8.968, 14.889], [-3.477, 7.141, 15.695], [-2.743, 9.921, 16.065], [-0.257, 7.263, 16.361], [2.524, 4.375, 16.267], [-7.528, 8.206, 17.092], [-1.968, 2.67, 17.204], [-4.657, 5.482, 17.371], [-5.154, 7.914, 18.385], [0.461, 2.237, 18.207], [-2.255, 5.063, 18.392], [-4.253, 11.495, 19.43], [1.341, 5.887, 19.519], [-1.486, 8.612, 19.617], [-0.401, 1.366, 20.585], [-3.27, 4.064, 20.687], [-6.068, 6.856, 20.612], [-6.378, 9.294, 21.658], [-0.869, 3.713, 21.805], [-3.672, 6.468, 21.756], [2.731, 4.628, 22.837], [0.03, 7.335, 23.063], [-2.823, 10.042, 22.925]]}, "structure_relaxed_in_r2scan": {"lattice_angstrom": [[4.174, 4.174, 0.0], [-8.349, 8.349, 0.0], [2.349, -4.538, 38.399]], "species": ["Rh", "Rh", "Rh", "Te", "Te", "Te", "In", "Te", "Te", "In", "In", "In", "In", "P", "P", "P", "P", "In", "In", "In", "In", "P", "P", "P", "P", "In", "In", "In", "In", "P", "P", "P", "P", "In", "In", "In", "In", "P", "P", "P", "P", "In", "In", "In", "In", "P", "P", "P", "P", "In", "In", "In", "In", "P", "P", "P", "P", "In", "In", "In", "In", "P", "P", "P", "P", "In", "In", "In", "In", "P", "P", "P", "P", "In", "In", "In", "In", "Te", "Te", "In", "Te", "Te", "Te", "Rh", "Rh", "Rh", "Te", "Te", "Te", "Te", "Te", "Te", "Rh", "Rh", "Rh", "Te", "Te", "Te", "Te", "Te", "Te"], "cartesian_positions_angstrom": [[-1.32, 4.565, -14.402], [1.487, 1.817, -14.292], [-4.064, 7.381, -14.234], [-4.374, 9.871, -13.465], [1.012, 4.227, -13.381], [-1.609, 6.845, -13.148], [-3.042, 3.506, -12.725], [-4.817, 6.111, -11.98], [0.572, 1.12, -11.887], [-1.854, 2.076, -10.534], [-2.435, 6.384, -10.376], [-2.835, 10.563, -10.162], [-5.717, 10.356, -10.156], [-2.038, 4.216, -9.004], [2.111, 4.237, -8.93], [-2.137, 8.392, -8.855], [-6.23, 8.332, -8.66], [4.144, 4.268, -7.329], [0.012, 4.238, -7.447], [0.037, 8.324, -7.476], [-4.136, 8.276, -7.253], [-0.01, 2.182, -5.899], [0.007, 6.285, -5.929], [-4.16, 6.166, -5.879], [-4.18, 10.462, -5.899], [-2.087, 10.436, -4.428], [-6.262, 10.436, -4.428], [2.087, 6.262, -4.428], [-2.087, 6.262, -4.428], [-6.262, 8.349, -2.952], [2.087, 4.174, -2.952], [-2.087, 4.174, -2.952], [-2.087, 8.349, -2.952], [0.0, 8.349, -1.476], [-4.174, 8.349, -1.476], [4.174, 4.174, -1.476], [0.0, 4.174, -1.476], [-4.174, 6.262, 0.0], [-4.174, 10.436, 0.0], [0.0, 2.087, 0.0], [0.0, 6.262, 0.0], [2.087, 6.262, 1.476], [-2.087, 6.262, 1.476], [-2.087, 10.436, 1.476], [2.087, 2.087, 1.476], [-2.087, 4.174, 2.952], [-2.087, 8.349, 2.952], [-6.262, 8.349, 2.952], [2.087, 4.174, 2.952], [4.174, 4.174, 4.428], [0.0, 4.174, 4.428], [0.0, 8.349, 4.428], [-4.174, 8.349, 4.428], [-0.007, 2.087, 5.91], [-0.02, 6.262, 5.907], [-4.18, 6.258, 5.89], [-4.168, 10.438, 5.906], [-2.076, 10.403, 7.378], [2.089, 2.097, 7.376], [2.07, 6.265, 7.378], [-2.113, 6.273, 7.381], [-6.166, 8.326, 8.814], [2.059, 4.184, 8.85], [-2.187, 4.191, 8.847], [-2.112, 8.336, 8.898], [-8.275, 8.312, 10.194], [-0.098, 4.209, 10.275], [-0.055, 8.338, 10.408], [-4.167, 8.319, 10.429], [0.003, 2.055, 11.602], [-4.23, 10.495, 11.804], [-0.057, 6.234, 11.882], [-4.211, 6.219, 11.961], [1.937, 2.827, 13.117], [2.168, 5.745, 13.128], [-6.388, 6.604, 13.318], [-2.066, 6.022, 13.492], [-1.109, 3.621, 14.855], [-6.148, 8.982, 14.915], [-3.505, 7.168, 15.717], [-2.734, 9.944, 16.08], [-0.188, 7.282, 16.323], [2.555, 4.35, 16.3], [-7.494, 8.22, 17.116], [-1.927, 2.633, 17.214], [-4.646, 5.46, 17.347], [-5.132, 7.903, 18.381], [0.478, 2.242, 18.228], [-2.25, 5.017, 18.39], [-4.209, 11.486, 19.464], [1.371, 5.904, 19.533], [-1.435, 8.666, 19.648], [-0.385, 1.337, 20.63], [-3.238, 4.071, 20.68], [-6.035, 6.899, 20.632], [-6.379, 9.308, 21.694], [-0.844, 3.686, 21.789], [-3.654, 6.47, 21.752], [2.783, 4.64, 22.888], [0.073, 7.385, 23.102], [-2.76, 10.121, 22.988]]}}, {"contact_face": "(10-10)", "contact_strains_percent": [1.4, -5.2], "area_angstrom2": 104.6, "formula": "In54P48Rh15Te36", "electron_barrier_eV": 0.43, "hole_barrier_eV": 0.9, "interface_energy_J_per_m2": 0.69, "rough_electron_barriers_at_the_semiconductors_upper_and_lower_faces_from_the_field_in_its_middle_eV": [0.59, 0.28], "k_mesh": [4, 2, 1], "largest_force_eV_per_angstrom": 0.056, "relaxation_settled": true, "thickest_mixed_layer_angstrom": 0.0, "contact_atoms": 51, "contact_atoms_over_3.6_angstrom_from_the_semiconductors": 38, "structure_from_the_learned_potential": {"lattice_angstrom": [[4.174, 8.349, 0.0], [-8.349, 8.349, 0.0], [-1.805, 2.395, 38.605]], "species": ["Rh", "Rh", "Rh", "Rh", "Rh", "Te", "Te", "Te", "Te", "Te", "Te", "Te", "In", "In", "In", "In", "In", "In", "P", "P", "P", "P", "P", "P", "In", "In", "In", "In", "In", "In", "P", "P", "P", "P", "P", "P", "In", "In", "In", "In", "In", "In", "P", "P", "P", "P", "P", "P", "In", "In", "In", "In", "In", "In", "P", "P", "P", "P", "P", "P", "In", "In", "In", "In", "In", "In", "P", "P", "P", "P", "P", "P", "In", "In", "In", "In", "In", "In", "P", "P", "P", "P", "P", "P", "In", "In", "In", "In", "In", "In", "P", "P", "P", "P", "P", "P", "In", "In", "In", "In", "In", "In", "P", "P", "P", "P", "P", "P", "In", "In", "In", "In", "In", "In", "Te", "Te", "Te", "Te", "Te", "Te", "Te", "Te", "Te", "Rh", "Rh", "Rh", "Rh", "Rh", "Te", "Te", "Te", "Te", "Te", "Te", "Te", "Te", "Te", "Te", "Rh", "Rh", "Rh", "Rh", "Rh", "Te", "Te", "Te", "Te", "Te", "Te", "Te", "Te", "Te", "Te"], "cartesian_positions_angstrom": [[-0.74, 13.431, -14.283], [-2.151, 6.709, -14.138], [0.569, 1.723, -14.075], [1.234, 8.312, -14.038], [-4.209, 11.954, -14.011], [-1.763, 11.196, -13.182], [-5.369, 9.81, -12.932], [3.434, 8.265, -12.657], [0.084, 6.416, -12.457], [-4.089, 6.403, -12.087], [-4.289, 13.806, -12.019], [-0.422, 2.947, -11.867], [-6.447, 10.445, -10.409], [-1.275, 10.553, -10.44], [-2.089, 14.513, -10.29], [1.547, 10.426, -10.284], [1.923, 6.178, -10.228], [-1.913, 6.26, -10.291], [-6.341, 8.34, -8.941], [-2.048, 8.468, -9.003], [2.066, 8.324, -8.858], [-2.025, 12.454, -8.838], [-6.278, 12.431, -8.801], [-2.061, 4.179, -8.801], [-0.023, -0.038, -7.381], [-0.01, 4.136, -7.316], [-0.039, 8.347, -7.384], [0.029, 12.593, -7.322], [-4.166, 8.394, -7.508], [-4.142, 12.484, -7.387], [-0.003, 2.037, -5.89], [-0.003, 6.262, -5.901], [0.005, 10.449, -5.911], [-4.172, 6.353, -5.92], [-4.175, 10.408, -5.922], [-4.17, 14.576, -5.913], [-6.262, 6.262, -4.428], [-6.262, 10.436, -4.428], [2.087, 6.262, -4.428], [-2.087, 2.087, -4.428], [-2.087, 6.262, -4.428], [-2.087, 10.436, -4.428], [-6.262, 8.349, -2.952], [2.087, 4.174, -2.952], [2.087, 8.349, -2.952], [-2.087, 4.174, -2.952], [-2.087, 8.349, -2.952], [-2.087, 12.524, -2.952], [0.0, 12.524, -1.476], [-4.174, 8.349, -1.476], [-4.174, 12.524, -1.476], [0.0, 0.0, -1.476], [0.0, 4.174, -1.476], [0.0, 8.349, -1.476], [-4.174, 6.262, 0.0], [-4.174, 10.436, 0.0], [-4.174, 14.611, 0.0], [0.0, 2.087, 0.0], [0.0, 6.262, 0.0], [0.0, 10.436, 0.0], [-2.087, 2.087, 1.476], [-2.087, 6.262, 1.476], [-2.087, 10.436, 1.476], [-2.087, 14.611, 1.476], [-6.262, 10.436, 1.476], [2.087, 6.262, 1.476], [-2.087, 4.174, 2.952], [-2.087, 8.349, 2.952], [-2.087, 12.524, 2.952], [-6.262, 8.349, 2.952], [2.087, 4.174, 2.952], [2.087, 8.349, 2.952], [0.0, 0.0, 4.428], [0.0, 4.174, 4.428], [0.0, 8.349, 4.428], [-4.174, 4.174, 4.428], [-4.174, 8.349, 4.428], [-4.174, 12.524, 4.428], [0.001, 2.085, 5.904], [-0.016, 6.257, 5.908], [0.001, 10.443, 5.895], [-4.163, 6.253, 5.91], [-4.173, 10.438, 5.892], [-4.17, 14.611, 5.919], [-2.071, 14.599, 7.392], [-6.254, 10.435, 7.371], [2.072, 6.278, 7.379], [-2.092, 2.116, 7.372], [-2.091, 6.233, 7.414], [-2.09, 10.435, 7.36], [-6.182, 8.35, 8.844], [2.025, 8.386, 8.831], [-2.074, 8.357, 8.841], [2.052, 4.177, 8.838], [-2.103, 12.493, 8.867], [-2.081, 4.152, 8.924], [0.003, 0.068, 10.182], [-4.224, 12.516, 10.321], [-0.045, 8.374, 10.368], [-4.101, 8.359, 10.379], [-0.038, 12.442, 10.368], [0.034, 4.191, 10.416], [-4.228, 14.68, 11.629], [0.074, 2.052, 11.802], [-4.097, 6.167, 11.811], [0.043, 6.314, 11.877], [-4.206, 10.483, 11.872], [-0.009, 10.402, 11.979], [-6.278, 6.982, 12.873], [2.172, 6.963, 13.21], [2.203, 9.834, 13.289], [-6.245, 9.758, 13.319], [-2.153, 10.216, 13.377], [-2.008, 5.945, 13.373], [-1.043, 3.738, 14.918], [-3.321, 8.031, 14.806], [-5.611, 13.443, 15.26], [-2.883, 14.394, 15.422], [-2.556, 11.302, 16.051], [-6.235, 9.996, 16.215], [-3.847, 4.972, 16.651], [-0.416, 6.761, 16.637], [2.86, 8.523, 16.672], [-3.812, 9.256, 17.159], [-7.259, 7.773, 17.369], [-1.432, 4.523, 17.53], [1.958, 6.224, 17.562], [-0.473, 11.075, 17.572], [-4.875, 7.197, 18.409], [0.934, 4.027, 18.678], [-1.523, 8.82, 18.427], [-4.042, 13.971, 18.687], [1.873, 10.601, 18.626], [-1.934, 5.412, 19.977], [-4.364, 10.511, 19.474], [1.444, 7.236, 19.957], [-1.133, 11.977, 19.933], [-7.566, 8.88, 19.766], [-2.294, 9.813, 20.978], [-4.506, 15.147, 20.976], [-2.981, 3.224, 21.114], [-5.148, 8.406, 20.863], [0.43, 5.08, 21.102], [-3.104, 7.782, 22.403], [-5.596, 13.108, 22.283], [0.034, 9.529, 22.287], [-2.144, 14.661, 22.041], [-0.626, 2.944, 22.267], [-0.08, 6.24, 23.462], [-2.8, 11.099, 23.317], [3.452, 7.984, 23.28], [-3.617, 4.388, 23.387], [-5.974, 9.603, 23.045]]}, "structure_relaxed_in_r2scan": {"lattice_angstrom": [[4.174, 8.349, 0.0], [-8.349, 8.349, 0.0], [-1.787, 2.405, 38.613]], "species": ["Rh", "Rh", "Rh", "Rh", "Rh", "Te", "Te", "Te", "Te", "Te", "Te", "Te", "In", "In", "In", "In", "In", "In", "P", "P", "P", "P", "P", "P", "In", "In", "In", "In", "In", "In", "P", "P", "P", "P", "P", "P", "In", "In", "In", "In", "In", "In", "P", "P", "P", "P", "P", "P", "In", "In", "In", "In", "In", "In", "P", "P", "P", "P", "P", "P", "In", "In", "In", "In", "In", "In", "P", "P", "P", "P", "P", "P", "In", "In", "In", "In", "In", "In", "P", "P", "P", "P", "P", "P", "In", "In", "In", "In", "In", "In", "P", "P", "P", "P", "P", "P", "In", "In", "In", "In", "In", "In", "P", "P", "P", "P", "P", "P", "In", "In", "In", "In", "In", "In", "Te", "Te", "Te", "Te", "Te", "Te", "Te", "Te", "Te", "Rh", "Rh", "Rh", "Rh", "Rh", "Te", "Te", "Te", "Te", "Te", "Te", "Te", "Te", "Te", "Te", "Rh", "Rh", "Rh", "Rh", "Rh", "Te", "Te", "Te", "Te", "Te", "Te", "Te", "Te", "Te", "Te"], "cartesian_positions_angstrom": [[-0.767, 13.475, -14.287], [-2.18, 6.673, -14.124], [0.572, 1.744, -14.052], [1.222, 8.3, -14.065], [-4.197, 11.95, -14.009], [-1.736, 11.216, -13.202], [-5.36, 9.824, -12.896], [3.432, 8.249, -12.687], [0.069, 6.42, -12.426], [-4.06, 6.404, -12.093], [-4.297, 13.777, -12.027], [-0.409, 3.003, -11.886], [-6.477, 10.457, -10.392], [-1.264, 10.538, -10.451], [-2.098, 14.522, -10.303], [1.564, 10.421, -10.312], [1.956, 6.176, -10.225], [-1.92, 6.253, -10.258], [-6.341, 8.336, -8.94], [-2.058, 8.468, -9.001], [2.069, 8.319, -8.864], [-2.021, 12.454, -8.855], [-6.277, 12.44, -8.788], [-2.063, 4.166, -8.799], [-0.025, -0.043, -7.379], [-0.012, 4.133, -7.31], [-0.037, 8.343, -7.39], [0.027, 12.595, -7.324], [-4.169, 8.387, -7.503], [-4.129, 12.491, -7.388], [-0.003, 2.034, -5.888], [-0.004, 6.263, -5.899], [0.004, 10.447, -5.913], [-4.175, 6.351, -5.916], [-4.176, 10.41, -5.926], [-4.169, 14.576, -5.91], [-6.262, 6.262, -4.428], [-6.262, 10.436, -4.428], [2.087, 6.262, -4.428], [-2.087, 2.087, -4.428], [-2.087, 6.262, -4.428], [-2.087, 10.436, -4.428], [-6.262, 8.349, -2.952], [2.087, 4.174, -2.952], [2.087, 8.349, -2.952], [-2.087, 4.174, -2.952], [-2.087, 8.349, -2.952], [-2.087, 12.524, -2.952], [0.0, 12.524, -1.476], [-4.174, 8.349, -1.476], [-4.174, 12.524, -1.476], [0.0, 0.0, -1.476], [0.0, 4.174, -1.476], [0.0, 8.349, -1.476], [-4.174, 6.262, 0.0], [-4.174, 10.436, 0.0], [-4.174, 14.611, 0.0], [0.0, 2.087, 0.0], [0.0, 6.262, 0.0], [0.0, 10.436, 0.0], [-2.087, 2.087, 1.476], [-2.087, 6.262, 1.476], [-2.087, 10.436, 1.476], [-2.087, 14.611, 1.476], [-6.262, 10.436, 1.476], [2.087, 6.262, 1.476], [-2.087, 4.174, 2.952], [-2.087, 8.349, 2.952], [-2.087, 12.524, 2.952], [-6.262, 8.349, 2.952], [2.087, 4.174, 2.952], [2.087, 8.349, 2.952], [0.0, 0.0, 4.428], [0.0, 4.174, 4.428], [0.0, 8.349, 4.428], [-4.174, 4.174, 4.428], [-4.174, 8.349, 4.428], [-4.174, 12.524, 4.428], [-0.003, 2.083, 5.9], [-0.017, 6.258, 5.904], [-0.002, 10.444, 5.89], [-4.167, 6.256, 5.905], [-4.178, 10.439, 5.889], [-4.173, 14.613, 5.915], [-2.074, 14.603, 7.393], [-6.259, 10.428, 7.371], [2.071, 6.277, 7.381], [-2.096, 2.113, 7.372], [-2.093, 6.23, 7.41], [-2.092, 10.439, 7.357], [-6.188, 8.35, 8.851], [2.023, 8.384, 8.832], [-2.079, 8.359, 8.831], [2.044, 4.172, 8.829], [-2.111, 12.497, 8.858], [-2.085, 4.152, 8.914], [-0.003, 0.069, 10.196], [-4.231, 12.508, 10.304], [-0.051, 8.38, 10.363], [-4.097, 8.358, 10.379], [-0.042, 12.444, 10.351], [0.028, 4.184, 10.407], [-4.26, 14.662, 11.622], [0.058, 2.061, 11.812], [-4.109, 6.168, 11.802], [0.025, 6.311, 11.863], [-4.201, 10.484, 11.866], [-0.011, 10.415, 11.966], [-6.308, 6.957, 12.834], [2.146, 6.954, 13.199], [2.177, 9.829, 13.276], [-6.246, 9.728, 13.282], [-2.15, 10.213, 13.361], [-2.022, 5.933, 13.348], [-1.044, 3.739, 14.932], [-3.341, 8.037, 14.811], [-5.619, 13.452, 15.282], [-2.833, 14.419, 15.43], [-2.555, 11.31, 16.056], [-6.247, 9.96, 16.209], [-3.816, 4.944, 16.696], [-0.379, 6.724, 16.618], [2.878, 8.478, 16.73], [-3.817, 9.294, 17.148], [-7.24, 7.748, 17.414], [-1.41, 4.499, 17.538], [1.972, 6.189, 17.596], [-0.481, 11.059, 17.583], [-4.848, 7.232, 18.426], [0.948, 4.008, 18.726], [-1.52, 8.781, 18.409], [-4.043, 13.967, 18.72], [1.861, 10.608, 18.656], [-1.913, 5.415, 19.97], [-4.358, 10.51, 19.455], [1.432, 7.23, 19.955], [-1.125, 11.962, 19.941], [-7.556, 8.889, 19.763], [-2.311, 9.805, 20.973], [-4.515, 15.167, 20.98], [-2.974, 3.235, 21.112], [-5.141, 8.443, 20.871], [0.45, 5.082, 21.117], [-3.109, 7.781, 22.405], [-5.586, 13.136, 22.296], [0.034, 9.548, 22.27], [-2.158, 14.696, 22.04], [-0.623, 2.971, 22.299], [-0.051, 6.254, 23.472], [-2.814, 11.072, 23.325], [3.455, 7.988, 23.28], [-3.583, 4.387, 23.396], [-5.959, 9.646, 23.056]]}}, {"contact_face": "(01-11)", "contact_strains_percent": [6.0, -3.6], "area_angstrom2": 104.6, "formula": "In60P54Rh15Te39", "electron_barrier_eV": 0.62, "hole_barrier_eV": 0.71, "interface_energy_J_per_m2": 0.73, "k_mesh": [4, 2, 1], "largest_force_eV_per_angstrom": 0.076, "relaxation_settled": true, "thickest_mixed_layer_angstrom": 0.0, "contact_atoms": 54, "contact_atoms_over_3.6_angstrom_from_the_semiconductors": 37, "structure_from_the_learned_potential": {"lattice_angstrom": [[8.349, 0.0, 0.0], [0.0, 12.523, 0.0], [-1.645, -0.314, 42.493]], "species": ["Te", "Te", "Te", "Rh", "Rh", "Rh", "Rh", "Te", "Te", "Te", "Te", "Te", "Te", "Te", "Te", "In", "In", "In", "In", "In", "In", "P", "P", "P", "P", "P", "P", "In", "In", "In", "In", "In", "In", "P", "P", "P", "P", "P", "P", "In", "In", "In", "In", "In", "In", "P", "P", "P", "P", "P", "P", "In", "In", "In", "In", "In", "In", "P", "P", "P", "P", "P", "P", "In", "In", "In", "In", "In", "In", "P", "P", "P", "P", "P", "P", "In", "In", "In", "In", "In", "In", "P", "P", "P", "P", "P", "P", "In", "In", "In", "In", "In", "In", "P", "P", "P", "P", "P", "P", "In", "In", "In", "In", "In", "In", "P", "P", "P", "P", "P", "P", "In", "In", "In", "In", "In", "In", "P", "P", "P", "P", "P", "P", "In", "In", "In", "In", "In", "In", "Te", "Rh", "Te", "Te", "Rh", "Rh", "Te", "Te", "Te", "Te", "Te", "Te", "Te", "Te", "Rh", "Rh", "Rh", "Rh", "Te", "Te", "Te", "Te", "Te", "Te", "Te", "Te", "Te", "Rh", "Rh", "Rh", "Rh", "Te", "Te", "Te", "Te", "Te", "Te", "Te", "Te"], "cartesian_positions_angstrom": [[2.061, 5.135, -22.359], [8.392, 10.691, -17.997], [4.106, 10.689, -17.998], [4.173, 6.141, -17.885], [8.331, 6.143, -17.876], [6.249, 12.263, -17.911], [2.077, 12.366, -17.906], [2.074, 4.454, -17.536], [6.25, 4.541, -17.652], [2.089, 9.098, -14.959], [6.261, 11.712, -15.213], [2.086, 0.691, -15.268], [6.265, 3.325, -15.009], [6.264, 7.569, -14.853], [2.092, 5.176, -14.736], [4.15, 12.461, -13.51], [8.371, 12.46, -13.507], [4.154, 8.358, -13.257], [0.022, 8.36, -13.257], [8.298, 4.189, -13.223], [4.229, 4.184, -13.222], [4.187, 10.487, -11.832], [-0.011, 10.487, -11.83], [8.346, 2.007, -11.896], [4.177, 2.005, -11.894], [8.351, 6.272, -11.735], [4.177, 6.271, -11.736], [6.261, 10.51, -10.342], [2.086, 2.026, -10.384], [2.088, 10.426, -10.366], [2.089, 6.201, -10.274], [6.261, 2.084, -10.381], [6.263, 6.314, -10.273], [2.088, 4.091, -8.854], [6.263, 4.167, -8.876], [2.088, 8.339, -8.866], [6.262, 0.044, -8.842], [2.087, 12.498, -8.863], [6.263, 8.417, -8.844], [4.168, 12.528, -7.379], [4.18, 4.157, -7.384], [4.168, 8.36, -7.379], [0.005, 12.528, -7.379], [-0.006, 4.157, -7.384], [0.006, 8.36, -7.379], [4.175, 2.083, -5.898], [4.176, 6.257, -5.917], [4.174, 10.442, -5.901], [0.001, 2.083, -5.898], [0.001, 6.257, -5.918], [0.002, 10.441, -5.902], [6.262, 10.436, -4.428], [6.262, 2.087, -4.428], [6.262, 6.262, -4.428], [2.087, 10.436, -4.428], [2.087, 2.087, -4.428], [2.087, 6.262, -4.428], [6.262, 0.0, -2.952], [6.262, 4.174, -2.952], [6.262, 8.349, -2.952], [2.087, 0.0, -2.952], [2.087, 4.174, -2.952], [2.087, 8.349, -2.952], [0.0, 8.349, -1.476], [0.0, 12.524, -1.476], [0.0, 4.174, -1.476], [4.174, 8.349, -1.476], [4.174, 12.524, -1.476], [4.174, 4.174, -1.476], [0.0, 10.436, 0.0], [0.0, 2.087, 0.0], [0.0, 6.262, 0.0], [4.174, 10.436, 0.0], [4.174, 2.087, 0.0], [4.174, 6.262, 0.0], [2.087, 6.262, 1.476], [2.087, 10.436, 1.476], [2.087, 2.087, 1.476], [6.262, 6.262, 1.476], [6.262, 10.436, 1.476], [6.262, 2.087, 1.476], [2.087, 8.349, 2.952], [2.087, 0.0, 2.952], [2.087, 4.174, 2.952], [6.262, 8.349, 2.952], [6.262, 0.0, 2.952], [6.262, 4.174, 2.952], [4.174, 4.174, 4.428], [4.174, 8.349, 4.428], [4.174, 12.524, 4.428], [0.0, 4.174, 4.428], [0.0, 8.349, 4.428], [0.0, 0.0, 4.428], [4.179, 6.273, 5.907], [4.177, 10.442, 5.921], [4.181, 2.067, 5.903], [-0.003, 6.269, 5.893], [-0.006, 10.441, 5.904], [-0.007, 2.074, 5.891], [6.267, 2.015, 7.383], [6.271, 6.305, 7.384], [6.269, 10.459, 7.408], [2.078, 2.034, 7.356], [2.078, 6.303, 7.368], [2.075, 10.456, 7.392], [2.128, 4.159, 8.745], [6.298, 4.153, 8.757], [2.057, 12.522, 8.907], [2.033, 8.375, 8.867], [6.301, 12.504, 8.956], [6.254, 8.382, 8.896], [0.049, 4.109, 10.182], [4.211, 4.164, 10.197], [4.157, 12.476, 10.382], [4.133, 8.483, 10.331], [8.386, 12.473, 10.516], [8.33, 8.442, 10.417], [4.348, 2.146, 11.759], [0.194, 2.146, 11.829], [3.655, 10.45, 11.872], [4.14, 6.268, 11.658], [-0.025, 6.203, 11.638], [8.24, 10.404, 12.12], [5.855, 10.682, 12.949], [2.338, 2.418, 13.314], [6.434, 2.523, 13.25], [6.231, 5.711, 13.035], [2.052, 5.716, 13.055], [0.517, 10.704, 14.824], [6.576, 9.13, 15.978], [4.601, 10.857, 15.542], [2.728, 9.1, 15.999], [6.549, 12.64, 14.989], [6.59, 4.403, 15.294], [2.424, 4.406, 15.317], [2.608, 12.636, 15.157], [0.33, 2.808, 15.745], [4.496, 2.84, 15.94], [4.503, 6.194, 15.526], [0.338, 6.201, 15.47], [4.63, 11.106, 18.207], [6.525, 4.659, 17.954], [2.614, 4.666, 17.981], [2.555, 9.498, 18.606], [6.692, 9.507, 18.616], [0.394, 3.064, 18.31], [4.568, 2.996, 18.605], [2.39, 1.455, 19.082], [4.626, 7.849, 19.042], [6.748, 1.463, 19.079], [0.445, 7.93, 19.058], [0.458, 11.134, 18.404], [6.704, 9.458, 21.446], [0.419, 2.91, 22.152], [2.521, 9.457, 21.468], [4.591, 3.046, 21.307], [0.434, 7.817, 21.765], [2.502, 1.383, 21.748], [4.609, 7.814, 21.692], [6.68, 1.383, 21.748], [4.592, 12.27, 21.952], [6.636, 6.166, 22.07], [0.417, 12.192, 21.937], [2.58, 6.164, 22.06], [0.433, 7.471, 24.441], [2.597, 1.146, 24.405], [4.609, 7.525, 24.39], [6.613, 1.144, 24.407]]}, "structure_relaxed_in_r2scan": {"lattice_angstrom": [[8.349, 0.0, 0.0], [0.0, 12.523, 0.0], [-1.649, -0.153, 42.551]], "species": ["Te", "Te", "Te", "Rh", "Rh", "Rh", "Rh", "Te", "Te", "Te", "Te", "Te", "Te", "Te", "Te", "In", "In", "In", "In", "In", "In", "P", "P", "P", "P", "P", "P", "In", "In", "In", "In", "In", "In", "P", "P", "P", "P", "P", "P", "In", "In", "In", "In", "In", "In", "P", "P", "P", "P", "P", "P", "In", "In", "In", "In", "In", "In", "P", "P", "P", "P", "P", "P", "In", "In", "In", "In", "In", "In", "P", "P", "P", "P", "P", "P", "In", "In", "In", "In", "In", "In", "P", "P", "P", "P", "P", "P", "In", "In", "In", "In", "In", "In", "P", "P", "P", "P", "P", "P", "In", "In", "In", "In", "In", "In", "P", "P", "P", "P", "P", "P", "In", "In", "In", "In", "In", "In", "P", "P", "P", "P", "P", "P", "In", "In", "In", "In", "In", "In", "Te", "Rh", "Te", "Te", "Rh", "Rh", "Te", "Te", "Te", "Te", "Te", "Te", "Te", "Te", "Rh", "Rh", "Rh", "Rh", "Te", "Te", "Te", "Te", "Te", "Te", "Te", "Te", "Te", "Rh", "Rh", "Rh", "Rh", "Te", "Te", "Te", "Te", "Te", "Te", "Te", "Te"], "cartesian_positions_angstrom": [[2.103, 4.969, -22.455], [8.399, 10.655, -18.006], [4.112, 10.656, -18.016], [4.193, 6.111, -17.928], [8.355, 6.1, -17.932], [6.255, 12.199, -17.952], [2.086, 12.309, -17.926], [2.103, 4.428, -17.556], [6.272, 4.481, -17.688], [2.079, 9.113, -14.919], [6.258, 11.702, -15.207], [2.085, 0.689, -15.292], [6.26, 3.31, -15.045], [6.248, 7.665, -14.89], [2.086, 5.227, -14.773], [4.152, 12.475, -13.509], [8.367, 12.472, -13.511], [4.15, 8.374, -13.229], [0.005, 8.373, -13.236], [8.306, 4.199, -13.242], [4.215, 4.2, -13.242], [4.186, 10.508, -11.822], [-0.018, 10.505, -11.824], [8.345, 2.021, -11.907], [4.177, 2.023, -11.906], [8.339, 6.272, -11.745], [4.177, 6.272, -11.741], [6.259, 10.521, -10.338], [2.086, 2.042, -10.394], [2.084, 10.438, -10.37], [2.083, 6.208, -10.282], [6.261, 2.094, -10.388], [6.259, 6.312, -10.273], [2.085, 4.102, -8.859], [6.26, 4.17, -8.877], [2.085, 8.348, -8.875], [6.26, 0.057, -8.845], [2.086, 12.514, -8.871], [6.26, 8.421, -8.851], [4.166, 12.536, -7.383], [4.178, 4.16, -7.387], [4.167, 8.362, -7.385], [0.006, 12.536, -7.383], [-0.007, 4.159, -7.386], [0.005, 8.363, -7.384], [4.174, 2.088, -5.896], [4.174, 6.261, -5.918], [4.172, 10.446, -5.906], [0.0, 2.088, -5.895], [-0.0, 6.261, -5.918], [0.002, 10.447, -5.905], [6.262, 10.436, -4.428], [6.262, 2.087, -4.428], [6.262, 6.262, -4.428], [2.087, 10.436, -4.428], [2.087, 2.087, -4.428], [2.087, 6.262, -4.428], [6.262, 0.0, -2.952], [6.262, 4.174, -2.952], [6.262, 8.349, -2.952], [2.087, 0.0, -2.952], [2.087, 4.174, -2.952], [2.087, 8.349, -2.952], [0.0, 8.349, -1.476], [0.0, 12.524, -1.476], [0.0, 4.174, -1.476], [4.174, 8.349, -1.476], [4.174, 12.524, -1.476], [4.174, 4.174, -1.476], [0.0, 10.436, 0.0], [0.0, 2.087, 0.0], [0.0, 6.262, 0.0], [4.174, 10.436, 0.0], [4.174, 2.087, 0.0], [4.174, 6.262, 0.0], [2.087, 6.262, 1.476], [2.087, 10.436, 1.476], [2.087, 2.087, 1.476], [6.262, 6.262, 1.476], [6.262, 10.436, 1.476], [6.262, 2.087, 1.476], [2.087, 8.349, 2.952], [2.087, 0.0, 2.952], [2.087, 4.174, 2.952], [6.262, 8.349, 2.952], [6.262, 0.0, 2.952], [6.262, 4.174, 2.952], [4.174, 4.174, 4.428], [4.174, 8.349, 4.428], [4.174, 12.524, 4.428], [0.0, 4.174, 4.428], [0.0, 8.349, 4.428], [0.0, 0.0, 4.428], [4.188, 6.272, 5.908], [4.184, 10.44, 5.919], [4.184, 2.065, 5.907], [0.002, 6.269, 5.896], [-0.002, 10.44, 5.907], [-0.004, 2.073, 5.902], [6.267, 2.007, 7.395], [6.279, 6.296, 7.389], [6.274, 10.451, 7.41], [2.087, 2.019, 7.367], [2.087, 6.291, 7.366], [2.085, 10.444, 7.388], [2.142, 4.152, 8.753], [6.298, 4.149, 8.77], [2.056, 12.497, 8.916], [2.062, 8.363, 8.864], [6.292, 12.488, 8.966], [6.272, 8.374, 8.901], [0.058, 4.079, 10.178], [4.216, 4.169, 10.219], [4.147, 12.434, 10.402], [4.152, 8.484, 10.34], [8.377, 12.437, 10.521], [8.359, 8.422, 10.403], [4.317, 2.123, 11.75], [0.166, 2.115, 11.827], [3.66, 10.415, 11.933], [4.199, 6.278, 11.705], [0.045, 6.179, 11.627], [8.299, 10.36, 12.129], [5.906, 10.605, 12.924], [2.309, 2.394, 13.305], [6.395, 2.509, 13.238], [6.321, 5.67, 13.019], [2.106, 5.697, 13.071], [0.488, 10.66, 14.854], [6.516, 9.072, 15.959], [4.549, 10.82, 15.559], [2.685, 9.045, 16.028], [6.487, 12.593, 14.956], [6.517, 4.352, 15.286], [2.341, 4.331, 15.325], [2.583, 12.601, 15.15], [0.271, 2.703, 15.71], [4.433, 2.784, 15.95], [4.421, 6.067, 15.583], [0.262, 6.12, 15.457], [4.618, 11.113, 18.18], [6.53, 4.691, 17.904], [2.654, 4.774, 17.981], [2.538, 9.53, 18.64], [6.684, 9.544, 18.629], [0.378, 3.103, 18.245], [4.553, 3.053, 18.631], [2.378, 1.541, 19.117], [4.618, 7.907, 19.056], [6.734, 1.544, 19.107], [0.432, 7.956, 19.066], [0.452, 11.153, 18.466], [6.718, 9.498, 21.418], [0.432, 2.981, 22.201], [2.528, 9.492, 21.459], [4.592, 3.088, 21.332], [0.446, 7.84, 21.748], [2.504, 1.444, 21.789], [4.622, 7.839, 21.671], [6.69, 1.456, 21.79], [4.604, 12.31, 21.964], [6.659, 6.207, 22.073], [0.417, 12.244, 21.977], [2.587, 6.205, 22.082], [0.445, 7.604, 24.403], [2.602, 1.244, 24.415], [4.637, 7.636, 24.344], [6.611, 1.242, 24.414]]}}], "notes_on_the_results": {"notes": ["the search could add or remove atoms at the chemical potentials given, as if from a reservoir, and the interface energy includes what that gained; had the two crystals been their only source, with pure elements left over, the same cells would give 1.03 J/m², or less if those elements reacted in turn"]}, "run_times": ["structure search with the learned potential PET-MAD, 4 runs (101 to 168 atoms): 380 to 939 s each on 16 vCPUs (AMD EPYC, Intel Xeon).", "r²SCAN relaxation in our DFT code, 3 runs (101 to 168 atoms): 73 to 416 s each on 16 vCPUs (AMD EPYC).", "r²SCAN single point in our DFT code (101 atoms): 243 s on 16 vCPUs (Intel Xeon).", "r²SCAN single point in our DFT code (153 atoms): 173 s on 16 vCPUs (Intel Xeon).", "r²SCAN single point in our DFT code (168 atoms): 107 s on 60 vCPUs (AMD EPYC)."]}